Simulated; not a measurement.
{"formula": "PuBe13", "space_group": "Fm-3c", "property": "electric field gradients and quadrupole couplings", "method": {"name": "r²SCAN", "program": "dft", "known_error": "In our tests on 74 crystals, none a known magnet or with a U, 83 quadrupole couplings lay typically 10% from the measured ones, but small ones can be far off, and in four salts with nearly degenerate d orbitals Fe's Mössbauer splittings were mostly 1.6 to 3 times too large."}, "notes": ["The gradients are for atoms at rest. Vzz is the tensor's principal value of largest size. A coupling is the size of eQVzz/h, for the isotope's tabulated quadrupole moment Q (Stone, IAEA, INDC(NDS)-0833, 2021). A site's number counts its element's sites in the structure's order.", "Spin–orbit coupling is left out, which can move the gradients at and beside Pu. In our tests it moved some heavy elements' by next to nothing, and Bi's in Bi₂Se₃ by over half.", "The gradients are those of the magnetic state, whose order, uneven filling of the orbitals or slight distortion can give a site a gradient or an asymmetry that the structure's symmetry forbids. Where it makes a site's atoms differ, the largest is given. An NQR line leaves out the hyperfine field of that order, which would split it.", "The remaining notes are on the crystal's structure and ground state.", "A partly filled 5f shell has several states in r²SCAN, and a calculation can end in one that is up to 0.1 eV per atom above the lowest, with another gap and another ranking of the magnetic orders. In our tests, r²SCAN's volumes for metals with moments on plutonium ran from 6% too small to 10% too large.", "The ground state's moments on plutonium are the spins alone, without the orbital moments that spin–orbit coupling brings. The real moments on plutonium, and their order, may be quite different, and in many such metals they vanish.", "DFT can miss strong correlation in the 5f bands of plutonium, so the real states at the Fermi level may be quite different.", "r²SCAN can give a metal moments that are too large, or that the real one lacks, and can choose the wrong order."], "values": {"sites": {"Pu": {"Vzz_1e21_V_per_m2": null}, "Be1": {"Vzz_1e21_V_per_m2": 0.02}, "Be2": {"Vzz_1e21_V_per_m2": 0.15, "asymmetry": 0.1, "Vzz_axis": "towards a neighbouring Be", "isotope": "9Be", "quadrupole_coupling_size_MHz": 0.19, "highest_NQR_line_MHz": 0.095}}}, "structure": {"cell": {"a": 10.235}, "sites": [["Pu", "8a", 0.25, 0.25, 0.25], ["Be", "8b", 0, 0, 0], ["Be", "96i", 0, 0.1138, 0.176]], "relaxed_in": "r²SCAN", "starting_structure": "a calculated one from the Materials Project"}, "ground_state": {"method": "r²SCAN", "program": "dft", "energy_above_hull_meV_per_atom": 0, "magnetic_order": "antiferromagnetic"}, "notes_on_the_results": {"notes": ["In 10²¹ V/m², Vzz comes out as −6.97 (asymmetry 0.00) at Pu. That isn't given as a value, since the f shell may be partly filled, and this calculation can't be relied on for which of its orbitals are filled.", "The structure's symmetry would allow no gradient at Be1, but the magnetic order, or a distortion too slight to be shown, breaks that symmetry.", "At Be1 the asymmetry comes out as 0.00, with Vzz along ⟨111⟩, and 9Be's coupling and highest NQR line as 0.024 and 0.012 MHz. Only Vzz is given as a value, and it shows only that the gradient is near zero, since in a metal so small a one may be mostly the k-mesh's noise."]}, "run_times": {"this_property": ["r²SCAN single point with electric field gradients, 2 runs (56 atoms, spin-polarised): 92 s (108 k-points) and 2.7 min (196 k-points) on 16 vCPUs (AMD EPYC)."]}}